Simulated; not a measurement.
{"formula": "C2H9AgN2O2", "space_group": "P2_1/c", "property": "electric field gradients and quadrupole couplings", "method": {"name": "r²SCAN+rVV10", "program": "dft", "known_error": "In our tests on 74 crystals, 83 quadrupole couplings of various elements lay typically 10% from the measured ones, and within 25% four times in five, though small ones can be far off."}, "notes": ["The gradients are for atoms at rest. Vzz is the tensor's principal value of largest size. A coupling is the size of eQVzz/h, for the isotope's tabulated quadrupole moment Q (Stone, IAEA, INDC(NDS)-0833, 2021). A site's number counts its element's sites in the structure's order.", "Our tests had no ²H, and no ¹⁴N in a molecule. Where water or a CH₃, NH₃ or NH₄ group turns, a measured coupling is an average, and can be far smaller.", "The remaining notes are on the crystal's structure and ground state.", "r²SCAN+rVV10 puts Cu's and Ag's filled d levels too high, so such a compound's gap is typically 0.6 to 1.1 eV too narrow, and can close."], "structure": {"cell": {"a": 8.006, "b": 12.323, "c": 5.849, "beta": 107.82}, "sites": [["Ag", "4e", 0.1232, 0.2308, 0.2672], ["C", "4e", 0.314, 0.5985, 0.3736], ["C", "4e", 0.4434, 0.6497, 0.5914], ["O", "4e", 0.1652, 0.5712, 0.3894], ["O", "4e", 0.3566, 0.5878, 0.1844], ["N", "4e", 0.0289, 0.6257, 0.7832], ["N", "4e", 0.2786, 0.0884, 0.309], ["H", "4e", 0.0465, 0.057, 0.7327], ["H", "4e", 0.0883, 0.6183, 0.6511], ["H", "4e", 0.1265, 0.6212, 0.944], ["H", "4e", 0.2239, 0.0382, 0.1665], ["H", "4e", 0.2862, 0.0435, 0.4591], ["H", "4e", 0.4167, 0.737, 0.5874], ["H", "4e", 0.4059, 0.1008, 0.3103], ["H", "4e", 0.4213, 0.1388, 0.9091], ["H", "4e", 0.4279, 0.6175, 0.7573]], "relaxed_in": "r²SCAN+rVV10", "starting_structure": "a calculated one from the Materials Project"}, "values": {"sites": {"Ag": {"Vzz_1e21_V_per_m2": -25.3, "asymmetry": 0.01}, "C1": {"Vzz_1e21_V_per_m2": 4.06, "asymmetry": 0.3}, "C2": {"Vzz_1e21_V_per_m2": 0.65, "asymmetry": 0.24}, "O1": {"Vzz_1e21_V_per_m2": -12.7, "asymmetry": 0.52, "isotope": "17O", "quadrupole_coupling_size_MHz": 7.87, "highest_NQR_line_MHz": 2.25}, "O2": {"Vzz_1e21_V_per_m2": -12.7, "asymmetry": 0.5, "isotope": "17O", "quadrupole_coupling_size_MHz": 7.86, "highest_NQR_line_MHz": 2.26}, "N1": {"Vzz_1e21_V_per_m2": -3.42, "asymmetry": 0.03, "Vzz_axis": "at 66° to the line to its nearest atom, an H", "isotope": "14N", "quadrupole_coupling_size_MHz": 1.69, "highest_NQR_line_MHz": 1.28}, "N2": {"Vzz_1e21_V_per_m2": -3.83, "asymmetry": 0.2, "Vzz_axis": "at 68° to the line to its nearest atom, an H", "isotope": "14N", "quadrupole_coupling_size_MHz": 1.89, "highest_NQR_line_MHz": 1.51}, "H1": {"Vzz_1e21_V_per_m2": 3.05, "asymmetry": 0.07, "isotope": "2H", "quadrupole_coupling_size_MHz": 0.211, "highest_NQR_line_MHz": 0.162}, "H2": {"Vzz_1e21_V_per_m2": 2.96, "asymmetry": 0.07, "isotope": "2H", "quadrupole_coupling_size_MHz": 0.205, "highest_NQR_line_MHz": 0.157}, "H3": {"Vzz_1e21_V_per_m2": 3.17, "asymmetry": 0.06, "isotope": "2H", "quadrupole_coupling_size_MHz": 0.219, "highest_NQR_line_MHz": 0.168}, "H4": {"Vzz_1e21_V_per_m2": 3.24, "asymmetry": 0.07, "isotope": "2H", "quadrupole_coupling_size_MHz": 0.224, "highest_NQR_line_MHz": 0.172}, "H5": {"Vzz_1e21_V_per_m2": 3.22, "asymmetry": 0.08, "isotope": "2H", "quadrupole_coupling_size_MHz": 0.223, "highest_NQR_line_MHz": 0.171}, "H6": {"Vzz_1e21_V_per_m2": 2.67, "asymmetry": 0.02, "isotope": "2H", "quadrupole_coupling_size_MHz": 0.185, "highest_NQR_line_MHz": 0.139}, "H7": {"Vzz_1e21_V_per_m2": 2.93, "asymmetry": 0.09, "isotope": "2H", "quadrupole_coupling_size_MHz": 0.202, "highest_NQR_line_MHz": 0.156}, "H8": {"Vzz_1e21_V_per_m2": 2.81, "asymmetry": 0.04, "isotope": "2H", "quadrupole_coupling_size_MHz": 0.194, "highest_NQR_line_MHz": 0.147}, "H9": {"Vzz_1e21_V_per_m2": 2.81, "asymmetry": 0.04, "isotope": "2H", "quadrupole_coupling_size_MHz": 0.194, "highest_NQR_line_MHz": 0.147}}}, "ground_state": {"method": "r²SCAN+rVV10", "program": "dft", "energy_above_hull_meV_per_atom": 71, "magnetic_order": "none"}, "notes_on_the_results": {"notes": ["By Löwdin's projections, N1's p orbital along the axis of Vzz holds 1.66 electrons, and the two across it 1.37 each on average; N2's p orbital along the axis of Vzz holds 1.66 electrons, and the two across it 1.37 each on average. These counts move charge from anions to cations, so they compare only between sites with like neighbours, and to about 0.03 electron. In our tests such counts followed large changes of a gradient, but not always those of about 10%."]}, "run_times": {"this_property": ["r²SCAN+rVV10 single point with electric field gradients (64 atoms, 90 k-points): 36 s on 16 vCPUs (Intel Xeon).", "r²SCAN+rVV10 single point (64 atoms, 90 k-points): 65 s on 16 vCPUs (Intel Xeon).", "Together these used 27 vCPU-minutes."]}}